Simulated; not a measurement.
{"material": "A free film of antipolar orthorhombic (Pbca) Hf0.5Zr0.5O2 with (001) faces, 6 layers of cations thick, at +1.5% biaxial strain, bare", "series": ["A free film of antipolar orthorhombic (Pbca) Hf0.5Zr0.5O2 with (001) faces, 6 layers of cations thick, bare. What changes is the strain.", "A free film of Hf0.5Zr0.5O2 with faces that come from the fluorite cube's {100}, 6 layers of cations thick, at +1.5% biaxial strain, bare. What changes is the phase and its face.", "A free film of a compound in the phase antipolar orthorhombic (Pbca) with (001) faces, 6 layers of cations thick, at +1.5% biaxial strain, bare. What changes is the compound."], "method": "Plane-wave PAW DFT in VASP 6.6.1, with static nuclei and a 600 eV cutoff, on a neutral periodic film of Hf12Zr12O48 with 14 Å of vacuum and a dipole correction. It was cut from the crystal's r²SCAN+rVV10 structure (indexed on a cell of 10.024, 5.238 and 5.063 Å at 90.0°, 90.0° and 90.0°), with a face of 5.317 × 10.174 Å at 90.0°. Hf and Zr fill alternate planes, which cross the film. Energies are on a 2×1 k-mesh that is shifted off Γ. Levels are on a 2×2 one with Γ, which can miss a band's edge, and so are HSE06's energies, as differences from r²SCAN+rVV10's. One-shot HSE06 is HSE06's energy and levels on r²SCAN+rVV10's orbitals, without self-consistency. There is no vibrational energy, substrate or electrode. The learned potential PET-MAD, with an electrostatic term of ours, relaxed 1217 arrangements of a face on 5 cuts of the crystal, with the inside held, and then 78 whole films. It also relaxed 18 starts made from the forms that like films take at another thickness or strain, in a smaller cell or in a like compound, or from its own with Hf and Zr exchanged. With steps from PET-MAD, r²SCAN+rVV10 relaxed 9 structures, and this is the lowest that keeps the phase. The others ended +0.08, +0.47, +0.54, +0.57, +0.67, +0.67, +0.84 and -1.17 eV from it. No larger cell was searched, and no other phase unless this film or a like one fell into it. Every atom was free, with no symmetry. The other functionals' values are single points on that structure and on its crystal's. By our own marks, a film keeps its phase if at most a twentieth of its middle layers' bonds break, as few are new, and as vectors they lie within 0.35 Å of the crystal's on average. A bond that moves by over 1.2 Å counts as broken.", "known_errors": ["r²SCAN+rVV10's bare surface energies, as means over Wulff shapes, against 17 measured on oxides, nearly all by calorimetry on powders: 28% off on average (our mark is 25%), and 7 are too large in size; the changes between them are 79% off (mark 50%), and 37 of 49 go the right way. This missed our marks. The measurements disagree too: monoclinic ZrO2 has 3.45 J/m² by its heat of solution (Radha et al., 2009), and 1.93 by that of adsorbing water (Drazin and Castro, 2015).", "r²SCAN+rVV10's shifts of the outer atoms, against 18 from diffraction on TiO2, Al2O3, MgO and ZnO: 64% off on average (our mark is 40%), and 12 are too large in size; 16 of 18 have the right sign. This missed our marks.", "The crystals' ionisation energies in HSE06, one-shot or self-consistent, against 9 from photoemission on oxides and GaN: 7% off on average (our mark is 10%), and 3 are too large in size; the changes between them are 71% off (mark 50%), and 24 of 27 go the right way. This missed our marks.", "A search with twice the effort, from another seed, found a lower form, by over 0.02 J/m², in 0 of 40 bare films that keep their phase. The largest gain was 0.00 J/m², or 0% of their mean surface energy.", "The records give the forms so found, but a film with no such start may have missed as much.", "In PBEsol, Quantum ESPRESSO's energies for each area differ from VASP's by 1.1% on average, in 82 of our bare films.", "On average over the 306 of our bare Hf0.5Zr0.5O2 films that had both, one-shot HSE06 differs from self-consistent HSE06 by 0.2% in the energy for each area, +0.05 eV (+0.6%) in the ionisation energy and +0.13 eV (+2.4%) in the gap."], "doubts": ["It was cut through a plane of cations, which left at least one face grooved or stepped, with its outer plane only partly filled. Its layers here are equal groups of cations in order of their heights as cut, and one may span two planes.", "Some of these results are doubtful; see the notes after them."], "thickness_at_the_crystal's_density_nm": 1.5, "r²SCAN+rVV10_phase": "Of the 100 bonds that its middle has as cut, it has broken 0, and it has made 0 new. As vectors they lie 0.08 Å from the crystal's. The coordination there is 6.8. So it keeps its phase. It is only metastable, as another film that was found lies 1.17 eV a cell (49 meV per cation) lower in r²SCAN+rVV10, at the same lattice. Of the 84 bonds that that one's middle has as cut, it has broken 16, and it has made 3 new. As vectors they lie 0.62 Å from the crystal's. The coordination there is 6.6. So it has left its phase, as it was cut. Of the compound's crystals that we calculated, each turned and strained to fit, the nearest to its middle is monoclinic (P2₁/c), with the atoms a root-mean-square 0.20 Å off, and the next is non-polar orthorhombic (Pbcn), at 0.34 Å. That is no close fit.", "energies": {"about": "The film's energy over that of its crystal under the same strain, for the area of its two faces, so it's their mean.", "surface_energy_J_per_m2": {"r²SCAN+rVV10": 2.014, "r²SCAN": 1.749, "PBEsol": 1.604, "LDA": 1.835, "one-shot HSE06": 1.601, "spread_as_percent_of_the_main_value": 21}, "the_compound's_usual_phase": "monoclinic (P2₁/c)", "the_film's_energy_over_that_phase's_crystal_meV_per_cation": {"r²SCAN+rVV10": 611.6, "r²SCAN": 550.4, "PBEsol": 517.1, "LDA": 589.2, "one-shot HSE06": 530.6}, "its_own_crystal's_part_of_that_meV_per_cation": {"r²SCAN+rVV10": 45.0, "r²SCAN": 58.2, "PBEsol": 65.9, "LDA": 73.0, "one-shot HSE06": 80.2}}, "r²SCAN+rVV10_stress": {"about": "The film's stress beyond its crystal's, as the mean of its two faces. It's positive where a face would shrink, and x is along the cell's first axis.", "surface_stress_N_per_m": {"xx": -1.44, "yy": 0.27, "xy": -0.02}, "the_crystal's_own_GPa": {"xx": 7.67, "yy": 6.82, "xy": 0.01}}, "levels_eV": {"the_top's_vacuum_over_the_bottom's": {"r²SCAN+rVV10": 0.0, "r²SCAN": 0.0, "PBEsol": 0.0, "LDA": 0.0}, "about_the_edges": "Against the vacuum beside each face. The film's own edges are its last filled and first empty levels, wherever in the film they lie. The crystal's edges are those of the bulk, placed by the mean potential at the middle layers' cations, so they leave out surface states and confinement.", "the_film's_own_edges": {"r²SCAN+rVV10": {"top": {"ionisation_energy": 7.14, "electron_affinity": 3.33}, "bottom": {"ionisation_energy": 7.14, "electron_affinity": 3.33}, "gap": 3.81}, "one-shot HSE06": {"top": {"ionisation_energy": 7.89, "electron_affinity": 2.89}, "bottom": {"ionisation_energy": 7.89, "electron_affinity": 2.89}, "gap": 5.0}}, "the_crystal's_edges": {"r²SCAN+rVV10": {"top": {"ionisation_energy": 7.77, "electron_affinity": 3.36}, "bottom": {"ionisation_energy": 7.77, "electron_affinity": 3.35}, "gap": 4.42}, "one-shot HSE06": {"top": {"ionisation_energy": 8.52, "electron_affinity": 2.87}, "bottom": {"ionisation_energy": 8.52, "electron_affinity": 2.87}, "gap": 5.65}}}, "r²SCAN+rVV10_structure": {"about": "Coordinations are Hoppe's effective ones, with their weighted bond lengths. An anion's charge is Bader's, with its hydrogens'. A face's anions are those down to 1.2 Å under its outer layer of cations.", "space_group_within_0.05_A": "Pc", "its_cut_leaves_two_like_faces": true, "the_crystal": {"coordination": 6.9, "bond_A": 2.155, "bader_charge_e": 2.68, "anions": ["8 O on 3 cations at 2.12 Å, -1.33 e", "8 O on 4 cations at 2.19 Å, -1.34 e"]}, "layers_of_cations_from_the_top": {"coordination": [5.6, 6.7, 6.8, 6.8, 6.7, 5.6], "bond_A": [2.094, 2.15, 2.155, 2.155, 2.15, 2.094], "bader_charge_e": [2.6, 2.65, 2.67, 2.67, 2.65, 2.6]}, "each_face's_anions_and_any_foreign_ones_inside": {"top": ["2 O on 2 cations at 1.98 Å, -1.22 e", "4 O on 3 cations at 2.13 Å, -1.30 e", "2 O on 4 cations at 2.20 Å, -1.34 e"], "bottom": ["2 O on 2 cations at 1.98 Å, -1.22 e", "4 O on 3 cations at 2.13 Å, -1.30 e", "2 O on 4 cations at 2.20 Å, -1.34 e"]}, "cell_A": [[5.317, 0.0, 0.0], [0.0, 10.174, 0.0], [0.0, 0.0, 30.2]], "fractional_positions": {"O": "0.2853 0.7097 0.7682; 0.7899 0.7881 0.7680; 0.7347 0.5049 0.7100; 0.2388 0.9973 0.7094; 0.2119 0.4925 0.7069; 0.7135 0.0112 0.7065; 0.7005 0.7531 0.6864; 0.1999 0.7449 0.6862; 0.6245 0.2882 0.6491; 0.1272 0.2094 0.6479; 0.7731 0.5218 0.6250; 0.2726 0.9792 0.6241; 0.2480 0.4760 0.6238; 0.7482 0.0252 0.6230; 0.3885 0.7050 0.6030; 0.8893 0.7922 0.6013; 0.8872 0.2895 0.5641; 0.3844 0.2089 0.5631; 0.7517 0.5222 0.5422; 0.2515 0.9798 0.5415; 0.2746 0.4784 0.5413; 0.7747 0.0234 0.5406; 0.1399 0.7095 0.5200; 0.6360 0.7889 0.5185; 0.6360 0.2889 0.4815; 0.1399 0.2095 0.4800; 0.7747 0.5234 0.4594; 0.2746 0.9785 0.4587; 0.2515 0.4798 0.4585; 0.7517 0.0223 0.4578; 0.3843 0.7089 0.4369; 0.8872 0.7895 0.4359; 0.8892 0.2922 0.3987; 0.3885 0.2050 0.3970; 0.7482 0.5252 0.3770; 0.2480 0.9760 0.3762; 0.2726 0.4793 0.3759; 0.7731 0.0218 0.3750; 0.1271 0.7094 0.3521; 0.6245 0.7882 0.3509; 0.1999 0.2450 0.3139; 0.7005 0.2532 0.3136; 0.7134 0.5112 0.2935; 0.2118 0.9925 0.2931; 0.2388 0.4973 0.2906; 0.7346 0.0049 0.2900; 0.7898 0.2881 0.2320; 0.2851 0.2098 0.2318", "Zr": "0.4806 0.8437 0.7371; 0.9730 0.9119 0.6689; 0.9715 0.3902 0.6660; 0.5457 0.3810 0.5835; 0.5481 0.8748 0.5818; 0.9798 0.3851 0.5006; 0.9798 0.8851 0.4994; 0.5480 0.3748 0.4182; 0.5457 0.8810 0.4165; 0.9714 0.8903 0.3340; 0.9729 0.4119 0.3311; 0.4805 0.3437 0.2629", "Hf": "0.9802 0.6542 0.7343; 0.4728 0.5907 0.6682; 0.4718 0.1073 0.6650; 0.0464 0.1163 0.5833; 0.0485 0.6203 0.5819; 0.4788 0.1121 0.5007; 0.4788 0.6121 0.4993; 0.0485 0.1203 0.4181; 0.0463 0.6163 0.4167; 0.4718 0.6073 0.3350; 0.4727 0.0908 0.3318; 0.9802 0.1542 0.2657"}}, "notes_on_the_results": {"doubts": ["Any faces with which it leaves its phase are passed over, so its faces needn't be those that it has at other thicknesses.", "No barrier towards the lower film was calculated, so this one may only rest on a shoulder on the way there."]}, "run_times": ["a crystal's r²SCAN+rVV10 relaxation in VASP, with steps from PET-MAD, 7 runs (12 to 24 atoms): 246 to 776 s each on 16 vCPUs (AMD EPYC, Intel Xeon).", "a search of the faces with the learned potential PET-MAD, 6 runs (72 atoms): 267 to 658 s each on 16 vCPUs (AMD EPYC, Intel Xeon).", "a film's r²SCAN+rVV10 relaxation in VASP, with steps from PET-MAD, 9 runs (72 atoms): 792 to 1,406 s each on 16 vCPUs (AMD EPYC, Intel Xeon).", "relaxations with the learned potential PET-MAD, 4 runs (72 atoms): 93 to 140 s each on 8 vCPUs (AMD EPYC, Intel Xeon).", "a film's single points in VASP, in r²SCAN+rVV10, r²SCAN, PBEsol and the LDA, with Bader's charges by critic2 (72 atoms): 1,803 s on 16 vCPUs (Intel Xeon).", "a film's one-shot HSE06 single point in VASP, after one in r²SCAN+rVV10 (72 atoms): 1,854 s on 32 vCPUs (AMD EPYC).", "a crystal's single points in VASP, in r²SCAN+rVV10, r²SCAN, PBEsol and the LDA, with Bader's charges by critic2, 2 runs (24 atoms): 323 to 455 s each on 8 vCPUs (AMD EPYC, Intel Xeon).", "a crystal's one-shot HSE06 single point in VASP, after one in r²SCAN+rVV10, 3 runs (24 atoms): 251 to 389 s each on 16 vCPUs (AMD EPYC).", "a crystal's single points in VASP, in r²SCAN+rVV10, r²SCAN, PBEsol and the LDA, with Bader's charges by critic2, 2 runs (12 to 24 atoms): 322 to 362 s each on 16 vCPUs (AMD EPYC).", "a crystal's one-shot HSE06 single point in VASP, after one in r²SCAN+rVV10 (12 atoms): 210 s on 8 vCPUs (AMD EPYC)."]}